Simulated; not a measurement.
{"formula": "Nb2FeCoIr2Zn2", "space_group": "P-4m2", "property": "relaxed structure and formation energy", "method": {"name": "r²SCAN", "program": "dft", "known_error": "On magnetic metals in our tests, it missed measured formation enthalpies by 0.08 eV per atom and volumes by 2% on average. Its competing phases and elements may have used any of our builds. Put on one zero, their energies agreed within 0.13 meV per atom in nine of ten, but about one magnetic run in fifty ended in another state."}, "notes": ["A learned potential took the relaxation's first steps, and DFT finished it. No distortion of lower symmetry was looked for, except any that an order of spins or orbitals brings, so the crystal may be unstable against one.", "The values with spin–orbit coupling rest on a further run, with no atom moved and the spins started along c. All the others leave it out.", "The hull is built from a list of measured and predicted phases of these elements, in the same method. Most of those were relaxed by a learned potential and then loosely by DFT, which in a few left the potential's cell as it was.", "In our tests the cohesive energies of 22 transition metals missed by 0.4 eV per atom on average, and a compound carries its elements' errors in proportion.", "The states at the Fermi level are averaged over about 0.1 eV.", "A label such as Ir1 counts that element's sites, in the structure's order.", "Our list of phases has no other structure of this formula, so none was compared.", "r²SCAN puts the magnetic metals Cr, Fe and Co too low in energy beside many of their compounds, so one that has been made can seem unstable, most of all where that element is among its competing phases. In our tests, the formation energies of CoSb, Co₂P, Zr₂Co, HfCo₂, FeGe, FeSi and Cr₃Si lay about 0.1 to 0.2 eV per atom above measured ones, but those of Pt's alloys with Cr or Fe (CrPt₃, FePt, FePt₃ and Fe₃Pt) lay about as far below.", "r²SCAN can give a metal moments that are too large, or that the real one lacks, and can choose the wrong order."], "caution": "Some of these results are doubtful; see the notes after them.", "structure": {"cell": {"a": 4.326, "c": 6.095}, "sites": [["Nb", "2g", 0, 0.5, 0.2495], ["Fe", "1a", 0, 0, 0], ["Co", "1c", 0.5, 0.5, 0.5], ["Ir", "1b", 0.5, 0.5, 0], ["Ir", "1d", 0, 0, 0.5], ["Zn", "2g", 0, 0.5, 0.7484]], "relaxed_in": "r²SCAN", "before_relaxation": {"source": "a calculated one from the Open Quantum Materials Database", "space_group": "P-4m2", "cell": {"a": 4.324, "c": 6.121}, "sites": [["Nb", "2g", 0, 0.5, 0.2482], ["Fe", "1a", 0, 0, 0], ["Co", "1c", 0.5, 0.5, 0.5], ["Ir", "1b", 0.5, 0.5, 0], ["Ir", "1d", 0, 0, 0.5], ["Zn", "2g", 0, 0.5, 0.7497]]}}, "values": {"formation_energy_eV_per_atom": -0.342, "energy_above_hull_meV_per_atom": 69, "cohesive_energy_eV_per_atom": 5.27, "band_gap_eV": 0.0, "states_at_fermi_level_per_eV_per_atom": 0.51, "unenhanced_sommerfeld_coefficient_mJ_per_K2_per_mol_of_atoms": 1.19, "density_g_per_cm3": 11.87, "volume_Å3_per_atom": 14.26, "magnetic_order": "antiferromagnetic", "kind_of_order_is_decided_in_this_method": true, "net_moment_μB_per_formula_unit": 0.0, "formation_energy_with_spin_orbit_eV_per_atom": -0.338, "band_gap_with_spin_orbit_eV": 0.0, "states_at_fermi_level_with_spin_orbit_per_eV_per_atom": 0.51, "dimensions_of_bonding": 3, "is_polar": false, "nearest_neighbours_Å": {"Co–Zn": 2.64, "Ir–Zn": 2.64, "Nb–Fe": 2.64, "Nb–Ir": 2.64}, "neighbours": {"Nb": "2 Fe at 2.64 Å, 4 Ir (2 at 2.64 and 2 at 2.65 Å), 2 Co at 2.65 Å and 6 Zn (1 at 3.04, 1 at 3.05 and 4 at 3.06 Å)", "Fe": "4 Nb at 2.64 Å, 4 Zn at 2.65 Å and 6 Ir (2 at 3.05 and 4 at 3.06 Å)", "Co": "4 Zn at 2.64 Å, 4 Nb at 2.65 Å and 6 Ir (2 at 3.05 and 4 at 3.06 Å)", "Ir1": "4 Nb at 2.64 Å, 4 Zn at 2.65 Å, 2 Co at 3.05 Å and 4 Fe at 3.06 Å", "Ir2": "4 Zn at 2.64 Å, 4 Nb at 2.65 Å, 2 Fe at 3.05 Å and 4 Co at 3.06 Å", "Zn": "2 Co at 2.64 Å, 4 Ir (2 at 2.64 and 2 at 2.65 Å), 2 Fe at 2.65 Å and 6 Nb (1 at 3.04, 1 at 3.05 and 4 at 3.06 Å)"}, "lowest_mixture_of_other_formulas": [{"formula": "NbIrZn", "space_group": "P-62m", "share_of_atoms": 0.75, "formation_energy_eV_per_atom": -0.475, "structure_is_from": "Alexandria"}, {"formula": "FeCo", "space_group": "Pm-3m", "share_of_atoms": 0.25, "formation_energy_eV_per_atom": -0.219, "structure_is_from": "the Materials Project"}], "energy_above_that_mixture_meV_per_atom": 69}, "notes_on_the_results": {"notes": ["The formation energy is relative to bcc Nb, ferromagnetic bcc Fe, ferromagnetic fcc Co (lower in r²SCAN than its usual form), fcc Ir and hcp Zn.", "In its magnetic order, a distortion strains the crystal by up to 0.3%, which is averaged out in the structure that is given."]}, "run_times": {"relaxation_and_ground_state": ["The learned potential PET-OMat, first guess at the structure, which DFT may not use (8 atoms): 10 s on 4 vCPUs (AMD EPYC).", "r²SCAN single point (8 atoms, 96 k-points, spin-polarised): 2.5 min on 4 vCPUs (AMD EPYC).", "r²SCAN relaxation, 4 runs (spin-polarised): from 10 s (8 atoms, 360 k-points, 5 steps) to 74 s (16 atoms, 384 k-points, 4 steps) on 16 vCPUs (AMD EPYC), summing to 2.9 min.", "r²SCAN single point, 7 runs (8 atoms): from 11 s (392 k-points, light settings) to 40 s (768 k-points, spin-polarised) on 4 vCPUs (AMD EPYC), summing to 2.4 min.", "r²SCAN single point, 8 runs (spin-polarised): from 12 s (16 atoms, 196 k-points, light settings) to 48 s (16 atoms, 384 k-points) on 16 vCPUs (AMD EPYC), summing to 3.5 min.", "r²SCAN single point with band energies (16 atoms, 384 k-points, bands at 184 k-points, spin-polarised): 84 s on 16 vCPUs (AMD EPYC).", "r²SCAN single point with density of states (16 atoms, 5×5×5 k-mesh, 10×10×10 k-mesh for the density of states, spin-polarised): 51 s on 16 vCPUs (AMD EPYC).", "r²SCAN+SOC single point with density of states (16 atoms, 5×5×5 k-mesh, 10×10×10 k-mesh for the density of states): 1.9 min on 16 vCPUs (AMD EPYC).", "Together these used 3.1 vCPU-hours."]}}